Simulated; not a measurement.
{"title": "The residual resistivity of Ru (hcp) with H between the sites, 3.1 for each 100 of all its sites", "composition, at.%": {"Ru": 97.0, "H": 3.0}, "the perfect crystal": "Ru (hcp), P6_3/mmc (194)", "series": ["The residual resistivity of Ru (hcp) with H between the sites", "The residual resistivity of Ru (hcp) with defects, about 3 for each 100 of all the crystal's sites", "The residual resistivity of conductors with H between the sites, about 3 for each 100 of all the crystal's sites"], "method": "The Kubo–Greenwood formula, summed by our own script on the levels and velocities of plane-wave PAW DFT in VASP 6.6.1, in r²SCAN, PBEsol and LDA, all on structures that PBEsol relaxed at 400 eV on 2×2×2 k-points. Each method has one self-consistent run on each cell, on 8 other inequivalent k-points, at 400 eV, with a Gaussian smearing of 0.1 eV and the PBE PAW datasets H and Ru. The runs have no spin, and no moments were tried. A periodic cell conducts perfectly by itself, so each one's conductivity, as a mean over directions, was summed with an added scattering rate η of 0.1 to 0.5 eV (a Lorentzian's half width), and fitted to 1/(ρ + aη) + cη. The result is the cells' mean ρ, and the extrapolation is our own. The atoms are at rest, so it leaves out phonons, as well as grain boundaries, surfaces, spin–orbit coupling and localisation beyond the cell.", "structures found by": "Three supercells of different shapes each had 192 Ru sites. In each, 6 H atoms were put at random, but at least 2.1 Å apart, on images of one place. That place is the lowest that the learned potential PET-MAD found for a lone one, by relaxing it from 4 holes and points between neighbours. Each cell was shaken and relaxed on PET-MAD, and PBEsol then relaxed its atoms and its cell. The disorder is frozen in, and wasn't annealed. We didn't calculate whether the crystal would hold so much, or would hold it in this form, so a real film may instead have other defects, clusters or a second phase.", "our tests": "We compared about 680 of our results with about 3 defects for each 100 sites, in PBEsol, with the dilute limit by another method and program, which they needn't match exactly. In hosts with ample carriers, about 530 defects with no spin gave a median of 0.99 times that limit, with four fifths between 0.78 and 1.22 times, and all between 0.3 and 2.5. Another 70 weak scatterers, whose limit is under 5 µΩ·cm, gave 0.8 to 2.3 times, and 34 that were run with spin 0.2 to 1.9. In semimetals and other hosts with few carriers, 46 gave 0.1 to 3.3 times. That leaves out the cases that we call unresolved and ten whose guests lay in another place, and no larger amount was compared. The functionals share these errors, so their spread is no bound on them.", "lab check": "This method narrowly passed its lab check on crystals. r²SCAN (or PBEsol, for three with moments) was off by a factor of 1.32 on average, where our limit for passing is 1.35, against the measured residual resistivities of 21 crystals with 2 to 26% of vacancies or solutes. It gave 0.6 to 1.3 times the measured value, but 3.5 times for one nitride whose perfect crystal is unstable. It put in the right order all ten pairs that differ only in amount, and whose measured values differ by over 20%. None had interstitials or exchanged atoms, and none was of NiAl, TiN, Ru, Mo, Rh or Ir.", "doubts": ["The perfect crystal should give zero, but gives 0.27 µΩ·cm in r²SCAN, 0.28 µΩ·cm in PBEsol and 0.27 µΩ·cm in LDA, as the fit can take low transitions between a crystal's own bands for scattering. This value may be too high by about as much.", "Some of these results are doubtful; see the notes after them."], "the methods' range, as % of their mean": 9, "each element's rough share of the states at the Fermi level within the atoms' spheres, in r²SCAN, %": {"Ru": 100, "H": 0}, "the first cell": {"vectors, Å": [[5.383, -9.322, -8.482], [10.766, -0.001, 8.482], [-5.382, -9.322, 8.482]], "atoms, Å": [["H", -1.34, -11.65, 4.23], ["H", 12.11, -7.0, 2.12], ["H", 9.42, -11.65, 4.23], ["H", -2.69, -9.32, 8.48], ["H", 8.07, -13.99, 4.23], ["H", 5.38, -4.67, 0.0], ["Ru", 1.35, -14.76, 1.06], ["Ru", 2.69, -15.53, 3.19], ["Ru", 0.0, -12.43, 1.06], ["Ru", 1.35, -13.21, 3.18], ["Ru", 0.03, -12.44, 5.32], ["Ru", 1.38, -13.19, 7.41], ["Ru", -1.34, -10.06, 5.32], ["Ru", 0.01, -10.87, 7.42], ["Ru", -2.69, -7.77, 5.3], ["Ru", -1.31, -8.52, 7.41], ["Ru", 2.69, -17.05, 1.09], ["Ru", 4.04, -17.87, 3.19], ["Ru", 4.04, -14.76, 5.3], ["Ru", 5.38, -15.54, 7.43], ["Ru", 2.69, -12.43, 1.06], ["Ru", 4.04, -13.2, 3.18], ["Ru", 2.69, -12.43, 5.29], ["Ru", 4.03, -13.2, 7.42], ["Ru", 1.35, -10.1, 1.05], ["Ru", 2.69, -10.87, 3.18], ["Ru", 1.36, -10.09, 5.3], ["Ru", 2.69, -10.87, 7.42], ["Ru", 1.35, -10.1, 9.54], ["Ru", 2.69, -10.87, 11.66], ["Ru", 0.0, -7.77, 1.06], ["Ru", 1.35, -8.55, 3.18], ["Ru", 0.0, -7.77, 5.29], ["Ru", 1.35, -8.54, 7.42], ["Ru", 0.01, -7.76, 9.55], ["Ru", 1.35, -8.55, 11.66], ["Ru", -1.34, -5.44, 5.3], ["Ru", 0.0, -6.22, 7.42], ["Ru", 4.04, -14.76, 1.06], ["Ru", 5.38, -15.54, 3.18], ["Ru", 2.69, -12.43, -3.18], ["Ru", 4.04, -13.21, -1.06], ["Ru", 6.7, -14.78, 5.32], ["Ru", 8.08, -15.54, 7.42], ["Ru", 5.38, -12.42, 1.05], ["Ru", 6.69, -13.19, 3.15], ["Ru", 5.38, -12.42, 5.3], ["Ru", 6.72, -13.2, 7.43], ["Ru", 5.38, -12.43, 9.54], ["Ru", 6.72, -13.2, 11.66], ["Ru", 4.04, -10.1, -3.18], ["Ru", 5.38, -10.88, -1.07], ["Ru", 4.04, -10.1, 1.06], ["Ru", 5.39, -10.87, 3.18], ["Ru", 4.04, -10.1, 5.3], ["Ru", 5.38, -10.87, 7.42], ["Ru", 4.04, -10.1, 9.54], ["Ru", 5.38, -10.88, 11.66], ["Ru", 2.69, -7.77, -3.18], ["Ru", 4.04, -8.55, -1.06], ["Ru", 2.69, -7.77, 1.06], ["Ru", 4.03, -8.54, 3.18], ["Ru", 2.69, -7.77, 5.3], ["Ru", 4.04, -8.54, 7.42], ["Ru", 2.69, -7.77, 9.53], ["Ru", 4.04, -8.55, 11.66], ["Ru", 8.07, -17.1, 5.3], ["Ru", 9.43, -17.87, 7.41], ["Ru", 1.34, -5.44, 1.06], ["Ru", 2.69, -6.21, 3.19], ["Ru", 1.35, -5.43, 5.3], ["Ru", 2.69, -6.21, 7.42], ["Ru", 6.72, -14.76, 1.05], ["Ru", 8.08, -15.57, 3.15], ["Ru", 0.0, -3.11, 1.06], ["Ru", 1.35, -3.89, 3.19], ["Ru", 5.39, -12.43, -3.18], ["Ru", 6.73, -13.2, -1.06], ["Ru", 9.43, -14.76, 9.53], ["Ru", 0.0, -15.54, 3.18], ["Ru", 8.05, -12.41, 5.34], ["Ru", 9.42, -13.21, 7.43], ["Ru", 8.07, -12.43, 9.54], ["Ru", -1.34, -13.24, 3.16], ["Ru", 6.72, -10.1, 1.05], ["Ru", 8.04, -10.85, 3.15], ["Ru", 6.72, -10.09, 5.31], ["Ru", 8.07, -10.87, 7.43], ["Ru", 6.72, -10.1, 9.54], ["Ru", 8.04, -10.86, 11.64], ["Ru", 6.72, -10.1, 13.78], ["Ru", -2.7, -10.91, 7.4], ["Ru", 5.39, -7.78, -3.19], ["Ru", 6.73, -8.55, -1.06], ["Ru", 5.38, -7.78, 1.07], ["Ru", 6.73, -8.55, 3.18], ["Ru", 5.38, -7.77, 5.3], ["Ru", 6.73, -8.54, 7.42], ["Ru", 5.39, -7.77, 9.54], ["Ru", 6.73, -8.55, 11.66], ["Ru", 5.38, -7.76, 13.77], ["Ru", -4.07, -8.52, 7.4], ["Ru", 4.04, -5.45, -3.17], ["Ru", 5.38, -6.26, -1.08], ["Ru", 4.01, -5.46, 1.09], ["Ru", 5.38, -6.22, 3.19], ["Ru", 4.04, -5.44, 5.3], ["Ru", 5.38, -6.21, 7.42], ["Ru", 4.04, -5.45, 9.53], ["Ru", 5.39, -6.22, 11.65], ["Ru", 9.45, -14.79, 5.33], ["Ru", 10.77, -15.54, 7.42], ["Ru", -2.73, -12.45, 5.31], ["Ru", 4.01, -3.87, -1.08], ["Ru", 2.68, -3.11, 1.07], ["Ru", 4.03, -3.88, 3.19], ["Ru", 2.69, -3.11, 5.3], ["Ru", 4.04, -3.89, 7.42], ["Ru", 8.07, -12.43, 1.05], ["Ru", 9.45, -13.23, 3.13], ["Ru", 1.32, -0.79, 1.08], ["Ru", 2.69, -1.56, 3.19], ["Ru", 6.73, -10.1, -3.18], ["Ru", 8.07, -10.88, -1.06], ["Ru", -0.01, -17.09, 1.06], ["Ru", 6.73, -8.54, -5.3], ["Ru", 10.81, -12.44, 5.33], ["Ru", 1.35, -13.21, -1.05], ["Ru", 9.42, -10.1, 1.05], ["Ru", 10.8, -10.86, 3.16], ["Ru", 9.42, -10.07, 5.33], ["Ru", 10.77, -10.87, 7.43], ["Ru", 9.42, -10.09, 9.54], ["Ru", 0.03, -10.85, 3.16], ["Ru", 8.08, -7.77, -3.18], ["Ru", 9.41, -8.55, -1.07], ["Ru", 8.08, -7.77, 1.06], ["Ru", 9.41, -8.54, 3.18], ["Ru", 8.07, -7.77, 5.31], ["Ru", 9.42, -8.54, 7.43], ["Ru", 8.07, -7.77, 9.54], ["Ru", -1.35, -8.53, 3.18], ["Ru", 1.35, -14.76, 5.3], ["Ru", 8.08, -6.22, -1.06], ["Ru", 6.76, -5.46, 1.09], ["Ru", 8.08, -6.22, 3.19], ["Ru", 6.73, -5.44, 5.3], ["Ru", 8.07, -6.22, 7.42], ["Ru", 6.73, -5.44, 9.54], ["Ru", 8.07, -6.21, 11.66], ["Ru", 12.11, -14.76, 5.3], ["Ru", 2.69, -15.53, -1.06], ["Ru", 5.39, -3.08, 1.09], ["Ru", 6.73, -3.88, 3.19], ["Ru", 5.38, -3.11, 5.3], ["Ru", 6.73, -3.88, 7.42], ["Ru", 10.78, -12.43, 1.05], ["Ru", 12.12, -13.21, 3.17], ["Ru", -1.32, -10.12, 9.57], ["Ru", 5.39, -1.55, 3.2], ["Ru", 9.42, -10.1, -3.18], ["Ru", 10.77, -10.88, -1.07], ["Ru", 12.12, -10.1, 5.31], ["Ru", 2.69, -10.88, -1.06], ["Ru", 10.73, -7.79, 1.04], ["Ru", 12.11, -8.58, 3.2], ["Ru", 10.76, -7.77, 5.31], ["Ru", 1.35, -8.54, -1.06], ["Ru", 9.41, -5.43, 1.06], ["Ru", 10.74, -6.2, 3.21], ["Ru", 9.42, -5.44, 5.31], ["Ru", 10.76, -6.22, 7.43], ["Ru", 9.42, -5.44, 9.54], ["Ru", 0.0, -6.21, 3.18], ["Ru", 2.7, -12.42, 9.55], ["Ru", 9.42, -3.88, 3.19], ["Ru", 8.07, -3.11, 5.3], ["Ru", 9.42, -3.88, 7.43], ["Ru", 8.08, -3.11, 9.54], ["Ru", -1.34, -3.89, 3.18], ["Ru", 6.73, -0.78, 5.3], ["Ru", 8.08, -1.55, 7.42], ["Ru", 12.11, -10.11, 1.05], ["Ru", 13.46, -10.88, 3.18], ["Ru", 5.38, -17.09, 5.3], ["Ru", 12.11, -8.55, -1.06], ["Ru", 13.49, -7.79, 1.04], ["Ru", 4.04, -8.55, -5.3], ["Ru", 6.73, -14.73, 9.52], ["Ru", 13.49, -6.2, 3.2], ["Ru", 12.11, -5.43, 5.31], ["Ru", 2.68, -6.22, -1.06], ["Ru", 10.76, -3.11, 5.3], ["Ru", 1.34, -3.89, -1.05], ["Ru", 4.04, -10.1, 13.78], ["Ru", 10.75, -1.56, 7.42], ["Ru", 14.81, -10.1, 1.06], ["Ru", 5.38, -10.88, -5.29]]}, "notes_on_the_results": {"doubts": ["In PBEsol and LDA a higher range of η moves the value by over 20%."]}, "run_times": ["relaxations with the learned potential PET-MAD, and not DFT, 5 runs (57 to 198 atoms): 23 to 36 s each on 4 vCPUs (AMD EPYC).", "PBEsol relaxation, in VASP, 4 runs (192 to 198 atoms): 842 to 1,571 s each on 32 vCPUs (AMD EPYC, Intel Xeon).", "r²SCAN single point with optical matrix elements, in VASP, 6 runs (192 to 198 atoms): 1,785 to 4,072 s each on 32 vCPUs (AMD EPYC, Intel Xeon).", "PBEsol single point with optical matrix elements, in VASP, 6 runs (192 to 198 atoms): 1,512 to 2,955 s each on 32 vCPUs (AMD EPYC, Intel Xeon).", "LDA single point with optical matrix elements, in VASP, 6 runs (192 to 198 atoms): 1,587 to 3,692 s each on 32 vCPUs (AMD EPYC, Intel Xeon)."]}